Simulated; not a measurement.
{"fragment": "CH3CHOH", "formula": "C2H5O", "face": "Mo(110)", "about": "Part of a network of reactions for the thermal atomic layer deposition of Mo on itself. The slab was cut from the crystal at rev-vdW-DF2's lattice (a = 3.149 Å), and is 6.7 Å thick, with its lowest 50% of atoms held. In rev-vdW-DF2's tests of this slab with Cl, CO and an adatom, a finer k-mesh than the energies' moved an energy of adsorption by up to 0.03 eV (1.5%), a wider cell (where the site was the same) by 0.02 eV (0.8%), and more held layers by 0.02 eV (0.9%), where the percentages are of those energies' mean size. ", "method": "Plane-wave PAW DFT. rev-vdW-DF2 made the structures and vibrations, from starts that learned potentials proposed, and r²SCAN+rVV10, optB88-vdW and RPBE are single points on those structures. optB88-vdW is close kin to rev-vdW-DF2, so their agreement shows little, and RPBE has no dispersion, so it binds large fragments too weakly. A star marks what is adsorbed. Each fragment is alone in its cell on a clean face, where a film that grows is crowded and rough. Energies are electronic, with no zero-point energy unless they say so. The slab is Mo64, with its lowest 32 atoms held, in a cell of 1.12 nm² by 25 Å, with a dipole correction. Its k-mesh is 2×2 shifted for structures and 3×3 for energies, which are extrapolated from a Gaussian smearing of 0.2 eV. Each energy had a search for lower electronic states. rev-vdW-DF2's also tested for a magnet, and the other methods have spin only where it found one. Free molecules and solids were relaxed in rev-vdW-DF2 too, in cells and meshes of their own, and each method has one cutoff for them and the slab. Atoms count as bonded within 1.22 times the sum of their covalent radii plus 0.1 Å, and hollows of different stacking aren't told apart. Wavenumbers are with the slab held still, so by the reduced mass the stretch of a bond to one of its atoms is too low, by up to about half where that atom is much the lighter.", "search": "The learned potential PET-MAD relaxed 112 starts, which were made by docking it at random sites. It then tried 64 changes to the lowest. Another learned potential relaxed 144 more starts. DFT relaxed 5 of the proposed structures.", "known_errors": ["Against 9 binding energies of H, O and small molecules on Ru, Rh and Ir, derived from measurements, the mean absolute error was 0.33 eV (29% of the mean size) in rev-vdW-DF2, 0.49 (43%) in r²SCAN+rVV10, 0.33 (29%) in optB88-vdW and 0.29 (25%) in RPBE. In rev-vdW-DF2, all of them were too strong. RPBE's error is mostly that of NH₃ and two alkanes, which it binds too weakly or not at all. In rev-vdW-DF2, 7 differences between them of over 0.2 eV (0.61 on average) were 25% off, and 100% had the right sign. So rev-vdW-DF2 missed our pass mark (0.2 eV and 25%, with differences under 50% off and 85% right in sign). Trends between faces are barely tested. No measured case had a halogen, a precursor or a large ligand, or was on Mo or a compound.", "A random 75 early fragments were searched again, about three times as hard and from another seed. In rev-vdW-DF2 that found a state over 0.1 eV lower (3% of a mean formation energy) in 6 of them, by at most 0.8 eV. The larger ones among them had had about 50 to 65 starts on PET-MAD, where later ones have 112."], "first_starts_that_became_something_else_on_PET-MAD": {"CH2CHOH* + H*": 1}, "formation_energy_eV": {"reaction": "2 CH4(g) + H2O(g) → CH3CHOH* + 2.5 H2(g)", "rev-vdW-DF2": 0.98, "r²SCAN+rVV10": 1.03, "optB88-vdW": 0.97, "RPBE": 2.14, "range": "1.17 eV, 91% of their mean size (0.06 eV without RPBE)", "signs": "agree"}, "in_rev-vdW-DF2": {"bonded": "C to 2 Mo; H to 1 Mo; O to 1 Mo", "bonds_to_the_slab_Å": {"C5–Mo(s)": [2.27, 2.46], "H6–Mo(s)": [2.08], "O7–Mo(s)": [2.24]}, "own_bonds_Å": {"C1–H2": 1.11, "C1–H3": 1.1, "C1–H4": 1.1, "C1–C5": 1.53, "C5–H6": 1.15, "C5–O7": 1.51, "O7–H8": 0.98}, "bader_charge_e": -0.5, "bader_charges_e": {"C1": 0.01, "H2": 0.01, "H3": 0.0, "H4": 0.02, "C5": -0.01, "H6": -0.04, "O7": -1.05, "H8": 0.56}, "work_function_eV": {"clean": 4.84, "with_it": 4.28}, "d_band_centre_of_the_bonded_atoms_when_clean_eV": -0.21, "largest_move_of_a_slab_atom_Å": 0.08, "wavenumbers_cm-1": "93 114 144 181 236 299 367 461 501 702 942 965 998 1112 1194 1324 1342 1415 1428 2471 2900 2968 3012 3543", "poses_and_their_eV_above_it_on_the_structures_mesh": [["C to 2 Mo; H to 1 Mo; O to 1 Mo", 0.0], ["C to 1 Mo; H to 1 Mo; C to 2 Mo; O to 1 Mo", 0.04], ["C to 2 Mo; H to 1 Mo; O to 2 Mo", 0.11], ["C to 1 Mo; H to 1 Mo (×2); C to 3 Mo; O to 1 Mo", 0.29]], "structure_Å": "C1 0.00 0.00 3.11; H2 0.51 -0.21 4.07; H3 -0.31 1.06 3.10; H4 -0.91 -0.61 3.06; C5 0.91 -0.33 1.94; H6 1.17 -1.44 2.07; O7 2.27 0.28 2.20; H8 2.12 1.16 2.61; Mo(s) 0.03 0.59 0.06; Mo(s) 1.01 -1.92 0.05; Mo(s) 2.84 0.62 0.06"}, "run_times": ["a search for a fragment's poses with the learned potential PET-MAD (72 atoms): 450 s on 16 vCPUs (AMD EPYC).", "relaxations with a learned potential, and not DFT (72 atoms): 19 s on one shared H100.", "rev-vdW-DF2 relaxation of a slab, 6 runs (64 to 72 atoms): 29 to 168 s each on 16 vCPUs (AMD EPYC).", "rev-vdW-DF2 single point on a slab, with a search for lower electronic states, 4 runs (64 to 72 atoms): 20 to 459 s each on 16 vCPUs (AMD EPYC).", "r²SCAN+rVV10 single point on a slab, with a search for lower electronic states, 2 runs (64 to 72 atoms): 166 to 236 s each on 16 vCPUs (AMD EPYC).", "optB88-vdW single point on a slab, with a search for lower electronic states, 2 runs (64 to 72 atoms): 41 to 76 s each on 16 vCPUs (AMD EPYC).", "RPBE single point on a slab, with a search for lower electronic states, 2 runs (64 to 72 atoms): 45 to 78 s each on 16 vCPUs (AMD EPYC).", "rev-vdW-DF2 force constants of an adsorbate by finite differences in the DFT code, 2 runs (72 atoms): 349 to 460 s each on 16 vCPUs (AMD EPYC)."]}